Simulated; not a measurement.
{"formula": "TiOF2", "space_group": "C222_1", "property": "spin–orbit splittings at the band edges", "method": {"name": "r²SCAN with spin–orbit coupling", "program": "dft", "known_error": "In our tests on 11 semiconductors with no atom heavier than tellurium, r²SCAN's split-off energies were typically 5% under the measured ones (in Carrier and Wei, arXiv:cond-mat/0403409), while its gaps are usually too narrow, and its spin splittings have had only one test against measurement (Sakano et al., arXiv:1205.3005)."}, "notes": ["The bands, and so the gap, were made self-consistent with spin–orbit coupling, with no atom moved.", "Coordinates of k are in the reciprocal axes of the conventional cell.", "The remaining notes are on the crystal's structure and ground state.", "In a wide-gap oxide of Ti, V, Nb, Ta, Mo or W, the gap in r²SCAN+rVV10 is typically 0 to 15% below the measured edge of absorption, by our tests."], "caution": "The crystal's structure or ground state is in some doubt; see the notes after the results.", "values": {"r²SCAN_gap_without_the_coupling_eV": 3.83, "r²SCAN_gap_with_the_coupling_eV": 3.82, "valence_top_at": "near k = (0.22, 1, 0)", "conduction_bottom_at": "near k = (0, 0.33, 0)", "valence_spin_splitting_meV": 9, "conduction_spin_splitting_meV": 8}, "measured": ["Measured on TiOF2 (cubic, Pm-3m): band gap 2.97 eV (powder, UV-Vis diffuse reflectance)."], "structure": {"cell": {"a": 4.913, "b": 8.72, "c": 9.029}, "sites": [["Ti", "8c", 0.2228, 0.1548, 0.3774], ["O", "4a", 0.6933, 0, 0], ["O", "4b", 0, 0.6515, 0.25], ["F", "4b", 0, 0.0202, 0.25], ["F", "4b", 0, 0.2958, 0.25], ["F", "8c", 0.1315, 0.1848, 0.9941]], "relaxed_in": "r²SCAN+rVV10", "starting_structure": "a calculated one from the Materials Project"}, "ground_state": {"method": "r²SCAN+rVV10", "program": "dft", "energy_above_hull_meV_per_atom": 16, "magnetic_order": "none"}, "notes_on_the_results": {"notes": ["Without the coupling, neither edge is a threefold level that lies clear of the other bands, so no split-off energy is given.", "Spins at the valence edge: the band's two branches lie 9.5 meV apart. The edge is a valley away from the k-points at which time reversal makes them meet, so it has no linear coefficient.", "Spins at the conduction edge: the band's two branches lie 7.7 meV apart. The edge is a valley away from the k-points at which time reversal makes them meet, so it has no linear coefficient.", "The remaining notes are on the crystal's structure and ground state.", "The crystal's relaxation began in space group P2_1 with 16 atoms in the primitive cell, and ended within 0.03 Å of the higher symmetry of space group C222_1.", "The crystal's strongest bonds, judged by their lengths, formed layers before its relaxation, and now form a three-dimensional network.", "The crystal lies 16 meV per atom above another structure of this formula, one from our own calculations in space group P3_121."]}, "run_times": {"this_property": ["r²SCAN single point (16 atoms, 48 k-points): 15 s on 4 vCPUs (AMD EPYC).", "r²SCAN single point (16 atoms, 216 k-points): 10 s on 16 vCPUs (AMD EPYC).", "r²SCAN single point with band energies, 2 runs (16 atoms, 48 k-points): 8 s (bands at 68 k-points) and 16 s (bands at 114 k-points) on 16 vCPUs.", "r²SCAN+SOC single point with band energies (16 atoms, 48 k-points, with a search for the band edges over many further k-points): 37 s on 16 vCPUs (AMD EPYC).", "Together these used 20 vCPU-minutes."]}}